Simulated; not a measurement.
{"formula": "CuGaCrSe4", "space_group": "P4_122", "property": "magnetic ground state among collinear orders", "method": {"name": "r²SCAN", "program": "dft", "known_error": "On metals of V to Ni other than oxides and halides in our tests, it told rightly whether a magnet has a net moment or is an antiferromagnet in 82 of 96, made strong magnets' net moments 14% too large on average, and gave moments to 13 of 22 that have no magnetic order. Its competing phases and elements may have used any of our builds. Put on one zero, their energies agreed within 0.13 meV per atom in nine of ten, but about one magnetic run in fifty ended in another state."}, "notes": ["The moments are spins alone, and a site's is that within a sphere whose radius is about 0.4 of its atom's shortest bond.", "A label such as Se1 counts that element's sites, in the structure's order.", "The polarisation is averaged over about 0.1 eV.", "Moments that are too large can reverse the polarisation's sign, as they do in iron.", "In our tests r²SCAN made most magnetic metals' net moments too large, a few by over half. A weak moment can be several times too large, and even a large one may not be real.", "Without a U, r²SCAN can turn an insulating sulfide or selenide with moments into a metal, as r²SCAN did GaV₄S₈ in our tests, though most such metals had no gap in HSE06 either."], "caution": "Some of these results are doubtful; see the notes after them.", "structure": {"cell": {"a": 7.414, "c": 10.466}, "sites": [["Cu", "4c", 0.2493, 0.2493, 0.375], ["Ga", "4a", 0, 0.2489, 0], ["Cr", "4b", 0.5, 0.2542, 0], ["Se", "8d", 0.0164, 0.2563, 0.7537], ["Se", "8d", 0.2551, 0.4897, 0.9912]], "relaxed_in": "r²SCAN", "starting_structure": "a calculated one from the Open Quantum Materials Database"}, "values": {"magnetic_order": "ferromagnetic", "kind_of_order_is_decided_in_this_method": false, "net_moment_μB_per_formula_unit": 2.47, "magnetisation_T": 0.2, "site_moments_μB": {"Cu": -0.13, "Ga": 0.03, "Cr": 2.83, "Se1": -0.08, "Se2": -0.12}, "spin_polarisation_at_fermi_level_percent": 36, "list_of_orders": [{"order": "parallel spins", "energy_meV_per_magnetic_atom": 0}, {"order": "spins opposed in none of the Cr–Cr pairs at 3.67 Å and all at 6.44 Å", "energy_meV_per_magnetic_atom": 3.7}, {"order": "spins opposed in none of the Cr–Cr pairs at 3.67 Å and half at 6.44 Å", "energy_meV_per_magnetic_atom": 7.4}, {"order": "spins opposed in 1/4 of the Cr–Cr pairs at 3.67 Å and half at 6.44 Å", "energy_meV_per_magnetic_atom": 10.2}, {"order": "spins opposed in all of the Cr–Cr pairs at 3.67 Å and 1/3 at 6.44 Å", "energy_meV_per_magnetic_atom": 42}]}, "ground_state": {"method": "r²SCAN", "program": "dft", "energy_above_hull_meV_per_atom": 84}, "notes_on_the_results": {"notes": ["By their coarse meshes of k-points, the list's energies can be several meV off.", "The magnetic order is undecided, since the lowest states are too close to rank with confidence. One of them has opposed spins and no net moment, and the values are for another.", "This is the lowest state found from ten collinear starts. The list's distances and energies, per Cr, are from rougher runs with fewer k-points, on the structure relaxed from parallel spins. With the full k-points, and relaxed only where that promised a gain, the best other state lies 0.5 meV per Cr higher. The list leaves out further states, from +23 up.", "The ground state's Fermi level lies about 0.5 eV below a gap of about 0.9 eV, with 4 holes between them for every 28 atoms."]}}